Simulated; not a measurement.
{"formula": "LaCu3Si", "space_group": "Cmcm", "property": "electric field gradients and quadrupole couplings", "method": {"name": "r²SCAN", "program": "dft", "known_error": "In our tests on 74 crystals, 83 quadrupole couplings of various elements lay typically 10% from the measured ones, and within 25% four times in five, though small ones can be far off."}, "notes": ["The gradients are for atoms at rest. Vzz is the tensor's principal value of largest size. A coupling is the size of eQVzz/h, for the isotope's tabulated quadrupole moment Q (Stone, IAEA, INDC(NDS)-0833, 2021). A site's number counts its element's sites in the structure's order."], "caution": "Some of these results are doubtful; see the notes after them.", "structure": {"cell": {"a": 6.132, "b": 9.473, "c": 5.919}, "sites": [["La", "4c", 0, 0.234, 0.25], ["Cu", "4c", 0, 0.8918, 0.25], ["Cu", "8e", 0.2868, 0, 0], ["Si", "4c", 0, 0.6425, 0.25]], "relaxed_in": "r²SCAN", "starting_structure": "a calculated one from the Alexandria database"}, "values": {"sites": {"La": {"Vzz_1e21_V_per_m2": -3.02, "asymmetry": 0.71, "isotope": "139La", "quadrupole_coupling_size_MHz": 15.1, "highest_NQR_line_MHz": 3.06}, "Cu1": {"Vzz_1e21_V_per_m2": -1.47, "asymmetry": 0.02, "Vzz_axis": "along b (towards a neighbouring Si)", "isotope": "63Cu", "quadrupole_coupling_size_MHz": 7.8, "highest_NQR_line_MHz": 3.9}, "Cu2": {"Vzz_1e21_V_per_m2": 3.8, "asymmetry": 0.05, "Vzz_axis": "at 86° to its shortest bond (to Si)", "isotope": "63Cu", "quadrupole_coupling_size_MHz": 20.2, "highest_NQR_line_MHz": 10.1}, "Si": {"Vzz_1e21_V_per_m2": -1.95, "asymmetry": 0.56}}}, "ground_state": {"method": "r²SCAN", "program": "dft", "energy_above_hull_meV_per_atom": 55, "magnetic_order": "none"}, "notes_on_the_results": {"notes": ["By Löwdin's projections, Cu1's d orbitals hold 9.74 electrons, and dxy + dx²−y² − (dxz + dyz)/2 − dz² is +0.04, with z along the axis of Vzz; Cu2's d orbitals hold 9.72 electrons, and dxy + dx²−y² − (dxz + dyz)/2 − dz² is −0.03, with z along the axis of Vzz. These counts move charge from anions to cations, so they compare only between sites with like neighbours, and to about 0.03 electron. A positive imbalance makes Vzz more positive, but uneven p orbitals, which aren't counted, often outweigh it.", "At La and Si, a coarser mesh of k-points may change the gradient by up to a quarter, or by 0.04 × 10²¹ V/m² where it is small."]}, "run_times": {"this_property": ["r²SCAN single point with electric field gradients, 2 runs (10 atoms): 24 s (11×11×11 k-mesh) and 55 s (2,400 k-points) on 16 vCPUs (Intel Xeon).", "r²SCAN single point (10 atoms, 576 k-points): 1.7 min on 4 vCPUs (Intel Xeon).", "Together these used 28 vCPU-minutes."]}}